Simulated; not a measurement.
{"formula": "CuScSn2Se5", "space_group": "Cmc2_1", "property": "band gap", "method": {"name": "HSE06, without phonons or spin–orbit coupling", "program": "dft", "known_error": "In our tests HSE06 closed several narrow gaps, of up to 0.3 eV, and an optical one of 0.75 eV. A zero can also be false where the real crystal has a lower symmetry."}, "notes": ["The calculation keeps the crystal's symmetry, so it could miss a gap that needs orbitals or charges to order, or atoms to pair."], "caution": "The crystal's structure or ground state is in some doubt; see the notes after the results.", "structure": {"cell": {"a": 3.847, "b": 18.144, "c": 12.589}, "sites": [["Cu", "4a", 0, 0.0729, 0], ["Sc", "4a", 0, 0.3014, 0.436], ["Sn", "4a", 0, 0.3583, 0.7876], ["Sn", "4a", 0, 0.407, 0.1867], ["Se", "4a", 0, 0.0114, 0.1647], ["Se", "4a", 0, 0.152, 0.4397], ["Se", "4a", 0, 0.2068, 0.7805], ["Se", "4a", 0, 0.192, 0.0814], ["Se", "4a", 0, 0.4514, 0.3962]], "relaxed_in": "r²SCAN+rVV10", "starting_structure": "a calculated one from the Alexandria database"}, "values": {"band_gap_eV": 0.0, "band_gap_with_spin_orbit_eV": null}, "ground_state": {"method": "r²SCAN+rVV10", "program": "dft", "energy_above_hull_meV_per_atom": 117, "band_gap_eV": 0.0, "band_gap_with_spin_orbit_eV": 0.0, "magnetic_order": "none"}, "notes_on_the_results": {"notes": ["HSE06 with spin–orbit coupling wasn't run, since so plain a metal would have no gap with it either.", "The remaining notes are on the crystal's structure and ground state.", "The crystal's relaxation moved far from the starting structure."]}, "run_times": {"this_property": ["HSE06 single point with band energies (18 atoms, 60 k-points, bands at 8 k-points): 2.3 min on 32 vCPUs (Intel Xeon).", "HSE06 single point (18 atoms, 60 k-points): 83 s on 32 vCPUs (Intel Xeon).", "Together these used 2.0 vCPU-hours."]}}